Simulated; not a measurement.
{"formula": "Ce3BeCrS7", "space_group": "P6_3", "property": "piezoelectric response", "method": {"name": "r²SCAN+U (U = 1 eV on Ce and 1 eV on Cr), from the Berry phases and stresses of strained cells, the Born charges and the vibrations at Γ, at 0 K, with those charges from Berry phases, and with the electronic permittivity in PBEsol+U (U = 4 eV on Ce and 2.8 eV on Cr), in its magnetic order and averaged over that order's domains", "program": "dft", "known_error": "In our tests of r²SCAN on three crystals like wurtzite, d₃₃ was 2 to 20% from the measured one, and a soft crystal's coefficients, or those whose electrons' and atoms' parts largely cancel, can be much further off; none of those tests was on a magnet or was in r²SCAN+U."}, "notes": ["The coefficients are the independent ones of one structural domain, in Voigt's notation, with x along a and y in the plane of a and b. e is for a held strain, and d for a free crystal. Both change sign in the inverted crystal.", "The remaining notes are on the crystal's structure and ground state.", "r²SCAN leaves the 4f electron of trivalent Ce at the Fermi level, which can make an insulator a metal. A partly filled 4f shell has several states in r²SCAN, and a calculation can end in one that is up to 0.1 eV per atom above the lowest.", "Beside the open 4f shell of trivalent Ce, Eu or Yb, the gap in r²SCAN usually opens at the 4f levels, and was 4 to 8 times too narrow in our tests on five oxides.", "r²SCAN can choose the wrong magnetic order, or give one to a crystal that really has none."], "caution": "The crystal's structure or ground state is in some doubt; see the notes after the results.", "structure": {"cell": {"a": 10.032, "c": 5.989}, "sites": [["Ce", "6c", 0.1442, 0.3905, 0], ["Be", "2b", "1/3", "2/3", 0.4126], ["Cr", "2a", 0, 0, 0.309], ["S", "2b", "1/3", "2/3", 0.7639], ["S", "6c", 0.0829, 0.2185, 0.5622], ["S", "6c", 0.1093, 0.5889, 0.2836]], "relaxed_in": "r²SCAN", "starting_structure": "a calculated one from the Materials Project"}, "values": {"largest_longitudinal_e_C_per_m2": 1.21, "largest_longitudinal_d_pC_per_N": 19.4, "largest_shear_d_pC_per_N": 20.0, "size_of_hydrostatic_d_pC_per_N": 8.8, "largest_longitudinal_g_mV_m_per_N": 101, "largest_thickness_coupling_k2_percent": 9.3, "largest_shear_thickness_coupling_k2_percent": 5.9, "largest_clamped_film_e31f_C_per_m2": 0.64, "largest_harvesting_figure_GPa": 2.6, "e_C_per_m2": {"e14": -0.09, "e15": 0.17, "e31": -0.05, "e33": -1.21}, "d_pC_per_N": {"d14": -2.5, "d15": 4.5, "d31": 5.3, "d33": -19.4}, "elastic_constants_GPa": {"C11": 104, "C12": 30.8, "C13": 39.4, "C33": 83.8, "C44": 36.7}}, "ground_state": {"method": "r²SCAN", "program": "dft", "energy_above_hull_meV_per_atom": 23, "magnetic_order": "ferrimagnetic", "kind_of_order_is_decided_in_this_method": false}, "notes_on_the_results": {"notes": ["In r²SCAN the gap is under 0.3 eV, so the crystal was relaxed again in r²SCAN+U, with a U of 1 eV on Ce and 1 eV on Cr. These results are for that crystal, and the structure that is given is the one from which it began. The new cell is 0.9% larger, and its gap on the k-mesh is 0.94 eV.", "Perturbation theory here doesn't take r²SCAN with spin, so the electronic permittivity, on which k² and g rest in part, is PBEsol+U's. HSE06 gave no electronic permittivity. The electrons did not reach self-consistency. So PBEsol stood in for HSE06, with a U of 4 eV on Ce and 2.8 eV on Cr. In our tests PBEsol+U's value was 8 to 34% above HSE06's in seven magnets, and 81% in one with a narrow gap, so it doesn't compare well with another crystal's in HSE06.", "The longitudinal e is largest in size along c, at −1.21 C/m². Of that, −0.20 comes from the electrons with the atoms held, and −1.01 from the atoms' shifts, to which the vibration at 80 cm⁻¹ (46% S, 29% Cr and 24% Ce, by kinetic energy) gives −0.94.", "A plate's most nearly longitudinal thickness vibration has a coupling k² of up to 9.3%, with the plate's normal along c. Along it, the static permittivity with the cell held is 19.2, and the stiffness against stretching is 84 GPa. A shear thickness vibration's k² is up to 5.9%, with the normal along any direction 32° from c. Its motion is along (x, y, z) = (0.79, 0.02, −0.61) if the normal lies between x and z, with an e of 0.54 C/m² in size and a stiffness at zero field of 28.2 GPa. The static permittivity along that normal is 18.6.", "In a film that its substrate holds in the plane, the transverse coefficient e₃₁,f, which is the charge on its faces for a stretch in the plane, is up to 0.64 C/m² in size, with the film's normal along any direction 56° from c. With that normal, e₃₁,f is −0.64 C/m² for a stretch along (x, y, z) = (−0.56, 0.09, 0.83) if the normal lies between x and z, against +0.05 for one across that. Of the −0.64, −0.12 comes from the electrons with the atoms held, and −0.52 from the atoms' shifts, to which the vibration at 80 cm⁻¹ (46% S, 29% Cr and 24% Ce, by kinetic energy) gives −0.37. The harvesting figure e₃₁,f²/ε is up to 2.6 GPa, with the normal along any direction 57° from c, where the film's relative permittivity is 18.1.", "In size, the largest longitudinal d is 19.4 pC/N, along c. The largest voltage coefficient g of a plate with electrodes on its faces, which is d over the free crystal's permittivity, both along its normal, is 101 mV m/N, along c. The largest shear coefficient of any cut is 20.0 pC/N in size, with the field along any direction 34° from c, and the shear in a plane that contains the field. The hydrostatic coefficient, which is the polarisation that an equal pressure on all sides gives, is 8.8 pC/N in size. For a field along the polar axis, in whichever sense gives the larger result, the least of the three principal strain coefficients is −5.3 pC/N.", "A comparison in PBEsol, with a U of 4 eV on Ce and 2.8 eV on Cr, on the crystal relaxed again, gave no result. The electrons, or their response, did not reach self-consistency. That relaxation, and any run in PBEsol with phonons or Berry phases, count in this record's times, but not in its values.", "The remaining notes are on the crystal's structure and ground state.", "The magnetic order is undecided, since the lowest states are too close to rank with confidence.", "In its magnetic order, a distortion shifts atoms by up to 0.01 Å, which is averaged out in the structure that is given."]}, "run_times": {"this_property": ["r²SCAN+U single point, 4 runs (24 atoms, spin-polarised): from 1.7 min (9 k-points, light settings) to 27 min (24 k-points) on 4 vCPUs (Intel Xeon), summing to 36 min.", "r²SCAN+U single point (24 atoms, 72 k-points, spin-polarised): 2.7 min on 16 vCPUs (Intel Xeon).", "r²SCAN+U search for the lowest filling of the orbitals, 2 runs (24 atoms, 9 k-points, spin-polarised, light settings): 3.2 to 16 min each on 4 vCPUs (Intel Xeon).", "r²SCAN+U relaxation (24 atoms, 36 k-points, spin-polarised, 6 steps): 5.7 min on 16 vCPUs (AMD EPYC).", "r²SCAN+U single point with band energies, 3 runs (24 atoms, 72 k-points, spin-polarised): from 2.2 min (bands at 19 k-points) to 5.0 min (bands at 69 k-points) on 16 vCPUs (Intel Xeon), summing to 11 min.", "r²SCAN+U finite-difference Γ-point phonons with their ground state (24 atoms, 45 k-points, spin-polarised): 92 min on 16 vCPUs (AMD EPYC).", "r²SCAN+U single point with Berry-phase polarisation, 50 runs (24 atoms, spin-polarised): from 2.3 min to 20 min (both of those: 96 k-points) on 16 vCPUs, summing to 11 h.", "r²SCAN+U single point with Berry-phase polarisation, 4 runs (24 atoms, 200 k-points, spin-polarised): 10 to 22 min each on 32 vCPUs, summing to 64 min.", "HSE06 single point, with its SCF unconverged, 2 runs (24 atoms, 18 k-points, spin-polarised): 2.8 to 6.1 min each on 16 vCPUs (Intel Xeon).", "PBEsol+U single point, with its SCF unconverged (24 atoms, 24 k-points, spin-polarised): 10 min on 16 vCPUs (Intel Xeon).", "PBEsol+U single point, 3 runs (24 atoms, spin-polarised): from 34 s (72 k-points) to 11 min (24 k-points) on 16 vCPUs, summing to 18 min.", "PBEsol+U single point, 5 runs (24 atoms, spin-polarised): from 53 s (9 k-points, light settings) to 3.0 min (24 k-points) on 4 vCPUs (Intel Xeon), summing to 7.6 min.", "PBEsol+U search for the lowest filling of the orbitals, 3 runs (24 atoms, 9 k-points, spin-polarised, light settings): 45 s to 14 min each on 4 vCPUs (Intel Xeon), summing to 16 min.", "PBEsol+U single point with band energies, 7 runs (24 atoms, spin-polarised): from 79 s (112 k-points, bands at 26 k-points) to 3.3 min (72 k-points, bands at 32 k-points) on 16 vCPUs, summing to 16 min.", "PBEsol+U DFPT permittivity and Born charges with their ground state (24 atoms, 45 k-points, 288-point k-mesh for the field's response in a reduced basis, spin-polarised): 16 min on 32 vCPUs (Intel Xeon).", "PBEsol+U relaxation, with its SCF unconverged (24 atoms, 24 k-points, spin-polarised, 2 steps): 2.0 min on 16 vCPUs (AMD EPYC).", "PBEsol+U relaxation (24 atoms, 24 k-points, spin-polarised, 9 steps): 24 min on 16 vCPUs (Intel Xeon).", "PBEsol+U DFPT Γ-point phonons, permittivity and Born charges with their ground state, with its SCF unconverged (24 atoms, 48 k-points, spin-polarised): 2.1 h on 32 vCPUs (Intel Xeon).", "PBEsol+U DFPT Γ-point phonons, permittivity and Born charges with their ground state, with its SCF unconverged (24 atoms, 48 k-points, spin-polarised): 42 min on 16 vCPUs (Intel Xeon).", "Together these used 344 vCPU-hours."]}}